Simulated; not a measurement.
{"formula": "MgGaF6", "space_group": "Fm-3m", "property": "a calculation that gave no result", "of": {"calculation": "the phonons' Boltzmann equation", "settings": {"functional": "r2SCAN", "temperature": 300, "grain": 100}}, "method": {"name": "the phonons' Boltzmann equation, for the crystal as relaxed in r²SCAN", "program": "dft"}, "notes": ["The remaining notes are on the crystal's structure and ground state.", "r²SCAN can give a metal moments that are too large, or that the real one lacks, and can choose the wrong order."], "caution": "The crystal's structure or ground state is in some doubt; see the notes after the results.", "structure": {"cell": {"a": 7.678}, "sites": [["Mg", "4a", 0, 0, 0], ["Ga", "4b", 0.5, 0.5, 0.5], ["F", "24e", 0.2556, 0, 0]], "relaxed_in": "r²SCAN", "starting_structure": "a calculated one from the Alexandria database"}, "ground_state": {"method": "r²SCAN", "program": "dft", "energy_above_hull_meV_per_atom": 138, "magnetic_order": "ferromagnetic"}, "notes_on_the_results": {"notes": ["The conductivity isn't settled, since in 1 of the first 2 pairs of displaced supercells the electrons settled with other magnetic moments than the crystal's at rest. The supercells have other k-points and another smearing than the ground state, which can change a metal's moments too.", "The remaining notes are on the crystal's structure and ground state.", "The crystal's carriers and moments are those of holes in its anions' p bands. A functional without exact exchange spreads such holes too far, and so can a hybrid on the same symmetric structure. A real crystal would probably trap them, on single anions or in bonds between two, and not be a magnetic metal."]}, "run_times": {"this_calculation": ["Drawing of randomly displaced supercells: 1 s on 4 vCPUs (AMD EPYC).", "r²SCAN single point, 4 runs (spin-polarised): from 25 s (24 atoms, 60 k-points) to 47 s (40 atoms, 30 k-points) on 16 vCPUs, summing to 2.5 min.", "Together these used 40 vCPU-minutes."]}}